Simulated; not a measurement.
{"formula": "Cs4TlF5", "space_group": "I4", "property": "effective masses", "method": {"name": "r²SCAN without spin–orbit coupling or phonons, as the bare bands' conductivity masses, averaged over each edge's carriers at 300 K", "program": "The DFT code and BoltzTraP2 26.3.1"}, "notes": ["A carrier's mass is the harmonic mean over directions.", "The distance to the next band is the least at one k-point, among the states within 0.1 eV of the edge.", "Spin–orbit coupling on its heavy atoms can change the masses markedly.", "Coordinates of k are in the reciprocal axes of the conventional cell.", "The remaining notes are on the crystal's structure and ground state.", "Without spin–orbit coupling, the gap in r²SCAN of a halide of Tl or Pb is typically about 10% too narrow.", "With spin–orbit coupling a gap in r²SCAN is usually too narrow, so it needn't be nearer the real one than the gap without."], "caution": "Some of these results are doubtful; see the notes after them.", "values": {"electron_mass_mₑ": 1.8, "electron_masses_by_direction_mₑ": {"in the ab plane": 1.7, "along c": 2.1}, "electron_density_of_states_mass_mₑ": 3.7, "effective_density_of_conduction_states_at_300_K_per_cm3": 1.8e+20, "conduction_bottom_at": "zone-boundary point k = (0.5, 0.5, 0)", "distance_to_the_next_conduction_band_eV": 0.27, "hole_mass_mₑ": 3.2, "hole_masses_by_direction_mₑ": {"in the ab plane": 24, "along c": 1.2}, "hole_density_of_states_mass_mₑ": 7.0, "effective_density_of_valence_states_at_300_K_per_cm3": 4.6e+20, "valence_top_at": "zone-boundary point k = (0.5, 0.5, 0.5)", "distance_to_the_next_valence_band_eV": 1.14}, "structure": {"cell": {"a": 9.288, "c": 6.036}, "sites": [["Cs", "8c", 0.0994, 0.2966, 0], ["Tl", "2a", 0, 0, 0.5167], ["F", "2a", 0, 0, 0.1236], ["F", "8c", 0.0939, 0.2889, 0.4974]], "relaxed_in": "r²SCAN", "starting_structure": "a calculated one from the Alexandria database"}, "ground_state": {"method": "r²SCAN", "program": "dft", "energy_above_hull_meV_per_atom": 12, "magnetic_order": "none"}, "notes_on_the_results": {"on_the_method": {"known_error": "We have no test on bands as narrow as its holes', whose masses depend strongly on the functional, and whose real carriers often hop as small polarons."}}, "run_times": {"this_property": ["r²SCAN single point with band energies (10 atoms, 32 k-points, bands at 42 k-points): 15 s on 4 vCPUs (Intel Xeon).", "r²SCAN single point with band energies, 4 runs (10 atoms, 32 k-points): from 13 s (bands at 265 k-points) to 17 s (bands at 320 k-points) on 16 vCPUs (AMD EPYC), summing to 58 s.", "BoltzTraP2, band interpolation and Boltzmann transport (10 atoms, 4 bands, 544 irreducible k-points): 5 s on 4 vCPUs (Intel Xeon).", "Together these used 17 vCPU-minutes."]}}